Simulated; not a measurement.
{"formula": "AgAl2", "space_group": "P4/nmm", "property": "orbital make-up of the electronic states", "method": {"name": "r²SCAN, with Löwdin's projections of the states", "program": "our DFT code", "known_error": "In our tests on 61 crystals, our DFT code and VASP agreed within 0.05 eV on a centre and 1 point on a share nine times in ten, but another choice of orbitals often changes a share by 10 to 60% of itself, and typically moves a centre by 0.1 eV, or by 0.3 for an early metal's d and 0.7 for a metal's p."}, "notes": ["Our DFT code projects the states on free atoms' orbitals, made orthogonal by Löwdin's method, and our own script averages over energy, so counts and shares are approximate.", "A shell's centre is the mean energy of the middle 80% of its filled states, over all its element's atoms, and its marks are the means around their 10% and 90% points. Its count includes its share of the bonds, so a formally empty shell has one too.", "Energies are from the Fermi level, and states are counted down to −12 eV, or −17 for Al 3p. A shell may have gaps between its marks, so its centre is a mean and needn't be a level. Weight in a distant band can pull a mark far out, and the centre too.", "Densities of states are of both spins, and are converged to about 5%, except beside narrow peaks and in dips. Those at the Fermi level are averaged over about 0.1 eV, so beside a steep edge they take in its tail.", "The rest of the states lies in shells that aren't named, such as most elements' outer s, or in no orbital, as between the atoms. Most metals' empty p shells aren't projected on, so their neighbours' counts and shares take in part of that weight."], "caution": "The crystal's structure or ground state is in some doubt; see the notes after the results.", "values": {"filled_shells": {"Ag 4d": {"electrons_per_atom": 9.8, "centre_eV": -5.52, "lower_mark_eV": -6.8, "upper_mark_eV": -4.1}, "Al 3p": {"electrons_per_atom": 2.2, "centre_eV": -4.39, "lower_mark_eV": -8.8, "upper_mark_eV": -0.8}}, "states_at_the_fermi_level_per_eV_per_atom": 0.28, "mean_states_per_eV_per_atom_in_ranges_from_the_fermi_level": {"−1.5 to 0 eV": 0.31, "−0.3 to 0 eV": 0.3, "0 to 0.3 eV": 0.25, "0 to 1.5 eV": 0.34}, "shares_at_the_fermi_level_percent": {"Al 3p": 58, "Ag 4d": 5, "the rest": 38}, "states_at_the_fermi_level_per_eV_per_atom_of_its_element": {"Ag 4d": 0.04, "Al 3p": 0.24}}, "structure": {"origin_choice": 2, "cell": {"a": 2.849, "c": 12.027}, "sites": [["Ag", "2c", 0.25, 0.25, 0.0914], ["Al", "2c", 0.25, 0.25, 0.4166], ["Al", "2c", 0.25, 0.25, 0.7478]], "relaxed_in": "r²SCAN", "starting_structure": "a calculated one from the Alexandria database"}, "ground_state": {"method": "r²SCAN", "program": "our DFT code", "energy_above_hull_meV_per_atom": 10, "magnetic_order": "none"}, "notes_on_the_results": {"notes": ["Within 1.5 eV of the Fermi level the density of states, per eV and atom and averaged over about 0.1 eV, is highest (0.41) at +1.30 eV. Within 1.5 eV of the Fermi level it is lowest (0.24) at +0.20 eV.", "The remaining notes are on the crystal's structure and ground state.", "Another structure of this formula, one from Alexandria in space group P-3m1, lies 7 meV per atom below the crystal."]}, "run_times": {"this_property": ["Our DFT code, r²SCAN single point with density of states (6 atoms, 432 k-points, 3,174-point k-mesh for the density of states): 19 s on 4 vCPUs (Intel Xeon)."]}}